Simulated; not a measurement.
{"formula": "YMg3Rh8", "space_group": "R3m", "property": "orbital make-up of the electronic states", "method": {"name": "r²SCAN, with Löwdin's projections of the states", "program": "our DFT code", "known_error": "In our tests on 61 crystals, our DFT code and VASP agreed within 0.05 eV on a centre and 1 point on a share nine times in ten, but another choice of orbitals often changes a share by 10 to 60% of itself, and typically moves a centre by 0.1 eV, or by 0.3 for an early metal's d and 0.7 for a metal's p."}, "notes": ["Our DFT code projects the states on free atoms' orbitals, made orthogonal by Löwdin's method, and our own script averages over energy, so counts and shares are approximate.", "A shell's centre is the mean energy of the middle 80% of its filled states, over all its element's atoms, and its marks are the means around their 10% and 90% points. Its count includes its share of the bonds, so a formally empty shell has one too.", "Energies are from the Fermi level, and states are counted down to −12 eV, or −17 for Y 4d. A shell may have gaps between its marks, so its centre is a mean and needn't be a level. Weight in a distant band can pull a mark far out, and the centre too.", "Densities of states are of both spins, and are converged to about 5%, except beside narrow peaks and in dips. Those at the Fermi level are averaged over about 0.1 eV, so beside a steep edge they take in its tail.", "The rest of the states lies in shells that aren't named, such as most elements' outer s, or in no orbital, as between the atoms. Most metals' empty p shells aren't projected on, so their neighbours' counts and shares take in part of that weight.", "The d shell of Y is wide enough to take in part of the neighbours' states, so its weight in the filled states and at the Fermi level can be too high."], "structure": {"cell": {"a": 5.169, "c": 25.343}, "sites": [["Y", "3a", 0, 0, 0], ["Mg", "3a", 0, 0, 0.1286], ["Mg", "3a", 0, 0, 0.4984], ["Mg", "3a", 0, 0, 0.6186], ["Rh", "3a", 0, 0, 0.3121], ["Rh", "3a", 0, 0, 0.8125], ["Rh", "9b", 0.1664, 0.8336, 0.3968], ["Rh", "9b", 0.1675, 0.8325, 0.8947]], "relaxed_in": "r²SCAN", "starting_structure": "a calculated one from the Alexandria database"}, "values": {"filled_shells": {"Y 4d": {"electrons_per_atom": 2.1, "centre_eV": -2.48, "lower_mark_eV": -4.5, "upper_mark_eV": -0.8}, "Rh 4d": {"electrons_per_atom": 8.4, "centre_eV": -2.51, "lower_mark_eV": -4.6, "upper_mark_eV": -0.5}}, "states_at_the_fermi_level_per_eV_per_atom": 0.77, "mean_states_per_eV_per_atom_in_ranges_from_the_fermi_level": {"−1.5 to 0 eV": 1.31, "−0.3 to 0 eV": 1.07, "0 to 0.3 eV": 0.54, "0 to 1.5 eV": 0.57}, "shares_at_the_fermi_level_percent": {"Rh 4d": 90, "Y 4d": 2, "the rest": 8}, "states_at_the_fermi_level_per_eV_per_atom_of_its_element": {"Y 4d": 0.17, "Rh 4d": 1.04}}, "ground_state": {"method": "r²SCAN", "program": "our DFT code", "energy_above_hull_meV_per_atom": 40, "magnetic_order": "none"}, "notes_on_the_results": {"notes": ["Within 1.5 eV of the Fermi level the density of states, per eV and atom and averaged over about 0.1 eV, is highest (2.17) at −0.60 eV. It stays above half of that from −0.97 to −0.38 eV. Within 1.5 eV of the Fermi level it is lowest (0.44) at +1.15 eV."]}, "run_times": {"this_property": ["Our DFT code, r²SCAN single point with density of states (12 atoms, 8×8×8 k-mesh, 15×15×15 k-mesh for the density of states): 2.2 min on 16 vCPUs (Intel Xeon)."]}}